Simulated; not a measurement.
{"formula": "ScFe4Al", "space_group": "F-43m", "property": "optical response and colour of a metal", "method": {"name": "r²SCAN", "program": "dft", "known_error": "In our tests on 21 metals, its reflectance near 633 nm missed the measured one by 4 percentage points in the median, but by 19 to 28 in copper, TiN and AuAl₂, and in an earlier test by 38 in VN."}, "notes": ["The spectrum is that of independent particles, without local fields or spin–orbit coupling. The free electrons' damping isn't calculated, but taken as 0.1 eV. The transitions between bands are smeared by 0.1 eV, and their lifetimes, which would smooth peaks and dips, are left out.", "A reflectance is a flat surface's at normal incidence, and the colour is that of its mirror reflection in daylight. They and ε are means over polarisations. The film is free-standing and has that mean ε, and the sunlight is AM1.5G. The sphere is far smaller than the wavelength, and a value for a range is a mean over photon energy.", "These are the figures of the magnetic order that is given, and can change much with that order. The plasma energy and colour can be far off if the moments are false.", "The lowest plasmon is taken as the first energy at which ε₁ rises through zero with an ε₂ under 2, or under 5 if that zero is sharp. The strongest peak of energy loss can lie far higher. Over 8 eV ε₁ often grazes zero, so the plasmon can be many eV wide, and another zero could have counted. Its energy hasn't been tested against measurement.", "The remaining notes are on the crystal's structure and ground state.", "r²SCAN puts the magnetic metals Cr, Fe and Co too low in energy beside many of their compounds, so one that has been made can seem unstable, most of all where that element is among its competing phases.", "r²SCAN can give a metal moments that are too large, or that the real one lacks, and can choose the wrong order."], "structure": {"cell": {"a": 6.909}, "sites": [["Sc", "4a", 0, 0, 0], ["Fe", "16e", 0.6251, 0.6251, 0.6251], ["Al", "4c", 0.25, 0.25, 0.25]], "relaxed_in": "r²SCAN", "starting_structure": "a calculated one from the Alexandria database"}, "values": {"unscreened_plasma_energy_of_free_electrons_eV": 3.89, "lowest_plasmon_eV": 15.63, "interband_onset_eV": null, "reflectance_percent": {"450 nm": 49, "550 nm": 54, "633 nm": 56, "650 nm": 57}, "permittivity_at_633_nm": {"ε1": -3.4, "ε2": 19}, "interband_ε2": {"0.5 eV": 99, "0.75 eV": 74, "1 eV": 46, "1.25 eV": 28, "1.5 eV": 24, "2 eV": 18, "3 eV": 15, "5 eV": 9.0}, "plasmonic_quality_−ε1/ε2_at_633_nm": 0.18, "colour_CIELAB": {"L*": 79, "a*": 0, "b*": 4, "C*": 4}, "sunlight_absorbed_by_an_opaque_piece_percent": 38, "daylight_through_a_10_nm_film_percent": 25, "absorption_of_a_small_sphere_in_water_um2_per_um3": {"400 to 700 nm": 16, "700 to 1350 nm": 5.1}, "mean_interband_ε2_from_800_to_2500_nm": 52}, "ground_state": {"method": "r²SCAN", "program": "dft", "energy_above_hull_meV_per_atom": 68, "magnetic_order": "ferromagnetic"}, "notes_on_the_results": {"notes": ["With the transitions between bands, the lowest plasmon lies at 15.63 eV, where the mean ε₁ rises through zero and ε₂, with the free electrons' part, is 0.92.", "Up to 8 eV, the mean ε₂ of the transitions between bands has a local peak of 100 at 0.5 eV. It is already over 1 at 0.3 eV, the lowest energy that is looked at, so no onset is given. A clear window, in which it stays under 1 just above the plasmon, is looked for only where the plasmon lies under 5 eV.", "The absorption of a small sphere of it in water has no strong, clear peak between 0.5 and 5 eV, but rises to 59 μm² per μm³ by 5 eV. The sphere's plasmon needs ε₁ near −3.5 and a small ε₂."]}, "run_times": {"this_property": ["r²SCAN single point with independent-particle optics (6 atoms, 10×10×10 k-mesh, 96 bands, k·p interpolation between the k-points, spin-polarised): 53 s on 4 vCPUs (AMD EPYC)."]}}